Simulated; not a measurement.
{"formula": "MoSe1.767Te0.233", "space_group": "P6_3/mmc", "property": "random alloy", "of": {"alloy": "Mo(Se1-xTex)2", "x": 0.117}, "method": {"name": "r²SCAN+rVV10 on a special quasirandom cell of 90 atoms, at 0 K and without the entropy of mixing; the gap is HSE06's without spin–orbit coupling, self-consistent on one k-point, plus what a dense mesh adds in the end members, and with degenerate band edges averaged", "program": "The DFT code, and icet 4.0 for the arrangement", "known_error": "In our tests on 150 semiconductors to which it gave 1 to 4 eV, HSE06 missed the measured gap by 0.3 eV on average, and was up to about 1 eV too narrow in ionic ones; in 15 alloys, mostly of tetrahedral semiconductors, its bowing was 0.2 eV off on average."}, "notes": ["The distances are means over each shared site's 3 nearest atoms.", "The formation energy is relative to bcc Mo, trigonal Se and trigonal Te.", "Our list of phases has no other structure of this formula, so none was compared.", "Coordinates of k are in the reciprocal axes of the conventional cell."], "values": {"band_gap_eV": 1.38, "band_gap_with_spin_orbit_eV": 1.37, "gap_type": "indirect", "valence_top_at": "Γ", "conduction_bottom_at": "near k = (0.18, 0.18, 0)", "least_direct_gap_eV": 1.75, "gaps_to_the_conduction_edge_at_other_points_eV": {"K": 1.55}, "bowing_at_this_x_eV": -0.14, "end_members_gaps_in_this_structure_eV": {"MoSe2": 1.39, "MoTe2": 1.21}, "mixing_energy_meV_per_atom": 7.0, "interaction_parameter_eV_per_shared_site": 0.102, "formation_energy_eV_per_atom": -0.696, "density_g_per_cm3": 6.88, "volume_Å3_per_atom": 21.35, "volume_above_vegards_law_percent": 0.7, "mean_nearest_neighbour_distances_Å": {"Mo–Se": 2.53, "Mo–Te": 2.7}}, "structure": {"cell": {"a": 3.33, "c": 13.335}, "sites": [["Mo", "2c", "1/3", "2/3", 0.25], [{"Se": 0.883, "Te": 0.117}, "4f", "1/3", "2/3", 0.6244]], "relaxed_in": "r²SCAN+rVV10", "starting_structure": "one between the relaxed MoSe2 and MoTe2, both begun in the structure of MoSe2, which is a calculated one from the Materials Project"}, "ground_state": {"method": "r²SCAN+rVV10", "program": "dft", "energy_above_hull_meV_per_atom": 7}, "notes_on_the_results": {"notes": ["The structure is the supercell's average, in MoSe2's symmetry, and the atoms lie up to 0.22 Å from its sites. A learned potential took the relaxation's first steps, and DFT finished it."]}, "run_times": {"this_property": ["r²SCAN+rVV10 single point, 5 runs (6 atoms): from 12 s (432 k-points) to 28 s (98 k-points, spin-polarised) on 4 vCPUs (Intel Xeon), summing to 87 s.", "r²SCAN+rVV10 relaxation, 6 runs (6 atoms): from 26 s (98 k-points, 2 steps) to 2.1 min (98 k-points, 10 steps) on 4 vCPUs, summing to 5.5 min.", "r²SCAN+rVV10 relaxation (90 atoms, 2×2×2 k-mesh, 7 steps): 36 min on 16 vCPUs (Intel Xeon).", "r²SCAN+rVV10 single point with band energies, 7 runs (6 atoms): from 7 s (300 k-points, bands at 8 k-points) to 19 s (243 k-points, bands at 91 k-points) on 4 vCPUs, summing to 73 s.", "r²SCAN+rVV10 single point with band energies (90 atoms, 1 k-point, bands at 5 k-points): 11 min on 16 vCPUs (Intel Xeon).", "The learned potential PET-MAD, first guess at the structure, which DFT may not use (6 atoms): 10 s on 4 vCPUs (Intel Xeon).", "The learned potential PET-MAD, relaxations of the shaken end members, with the choice of their supercell (90 atoms): 37 s on 4 vCPUs (Intel Xeon).", "HSE06 single point with band energies, 4 runs (6 atoms, bands at 4 k-points): from 23 s (128 k-points) to 72 s (15 k-points) on 16 vCPUs, summing to 3.3 min.", "icet and the learned potential PET-MAD, search for a special quasirandom structure, and its relaxation to start DFT from (90 atoms): 40 s on 4 vCPUs (Intel Xeon).", "r²SCAN+rVV10+SOC single point with band energies, 2 runs (6 atoms, 15 k-points, bands at 4 k-points): 24 to 38 s each on 4 vCPUs.", "HSE06 single point with unfolded bands (90 atoms, 1 k-point, bands at 3 k-points): 18 min on 32 vCPUs (AMD EPYC).", "Together these used 24 vCPU-hours.", "Its runs, timed or not, include those on its pure end members."]}}